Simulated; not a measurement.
{"material": "amorphous SiO₂/largely crystalline HfO₂ with an oxide layer of 50% Al and 50% Dy, at 3.6×10¹⁴ cations/cm²", "family": "thinner and thicker dipole layers between amorphous silica and largely crystalline hafnia", "design": {"dopant": "Al", "codopant": "Dy", "share": 50, "cations": 4}, "added_cations_1e14_per_cm2": {"Al": 1.81, "Dy": 1.81}, "method": "Learned potentials made this structure. NEP89 quenched the two films, and PET-MAD relaxed them, and then, with every mass set to 25 u, melted the middle of the stack at 5000 K, held it at 3200 K for 4.5 ps, cooled it to 1400 K in 9 ps and then to 100 K, and relaxed it. r²SCAN in our DFT code at 500 eV (PAW, Γ point, dipole correction) then relaxed it for up to 12 steps, towards 0.12 eV/Å. Atoms tagged 0 stayed where the potentials put them, and those tagged 2 moved as one body. The undoped stacks' and crystalline oxides' values were calculated beforehand in our DFT code, with the same PAW files. A threshold shift is the vacuum step of a blank, which is the same stack with a layer of HfO₂, less this stack's. The learned potential is poor for open 4f shells, so it melted Y in place of Dy, and only the DFT relaxation tells the two apart. There Dy is trivalent, with its 4f electrons held in the core, so their levels are left out of the gap. The blank's layer has as many cations as this one. What HSE06 adds to the blank is taken from a blank with eight. No cell was tested for whether bonds still join the silica to the hafnia.", "check_against_measurements": "At this dose the method failed its check. With La, Al and Y, mean shifts from the blank were 0.165 V off, where predicting no shift gives 0.166, though the three came out in the measured order. From the stack with no layer, which wasn't the check's zero, they were 0.05 V off. The measured values were interpolated or scaled from other doses, and the other elements and quantities are unchecked at this one. Measured with Al alone, in other stacks: +40 mV for each 10¹⁴/cm² (Suarez-Segovia et al., IEEE Electron Device Letters), and +0.12 V for 0.56 nm of its oxide (Zheng et al., IEEE Transactions on Electron Devices, 2022). Measured with Dy alone, in other stacks: about −0.25 V from a 1 nm cap, of which an unknown share reached the interface (Van Elshocht et al., Journal of Vacuum Science and Technology B 27, 209, 2009).", "limits": "There is no silicon channel, gate metal or fixed charge, and the layer was put at the interface by hand. The potentials have no explicit long-range electrostatics. PET-MAD's energies favour large dipoles more than r²SCAN's do, so it probably exaggerates differences between layers. The slab's free faces can set its gap. The melt's height is fixed by an assumed volume for each oxide, which the added thickness mostly repeats.", "note": "This is one small glass. Its step scatters from glass to glass by 0.6 to 1.2 V, depending on the layer, so only the mean of many is a prediction. A state's shares are as our DFT code divides it among the atoms, and another division would give other shares.", "caution": "Some of these results are doubtful; see the notes after them.", "zero_of_the_shifts": "The blank only adds HfO₂ to HfO₂, which should shift nothing, yet its vacuum step lies 0.21 ± 0.05 V from that of the stack with no layer, for an unknown cause. So the zero of these shifts is unsure by about that much, and those from the blank were mostly more negative than the measured ones. This layer's mean shift is negative from the blank and positive from the stack with no layer, so the calculation doesn't show which way it moves a threshold.", "threshold_shift_of_all_cells_V": {"mean": -0.112, "standard_error": 0.088, "cells": 124, "mean_from_the_stack_with_no_layer": 0.103}, "r2SCAN": {"vacuum_step_hafnia_less_silica_eV": -0.732, "slab_gap_eV": 4.37, "highest_filled_state_shares": {"O": 0.93, "Si": 0.01, "Hf": 0.04, "Al": 0.0, "Dy": 0.02}, "lowest_empty_state_shares": {"O": 0.4, "Si": 0.0, "Hf": 0.6, "Al": 0.0, "Dy": 0.0}, "threshold_shift_V": -0.517, "largest_force_left_eV_per_angstrom": 0.068, "dopants": {"Al": {"effective_coordination_number": 4.33, "oxygen_bond_angstrom": 1.812, "share_of_its_oxygens_on_Si": 0.33, "share_of_its_oxygens_on_Hf": 0.89}, "Dy": {"effective_coordination_number": 5.49, "oxygen_bond_angstrom": 2.267, "share_of_its_oxygens_on_Si": 0.18, "share_of_its_oxygens_on_Hf": 1.0}}, "Si_O_Si_bridges": 43, "oxygens_on_one_Si": 10, "O_O_bonds": 0}, "structure_from_the_learned_potentials": {"cell_angstrom": [10.5, 10.5, 28.0], "elements": "O O O O O O O O O O Si O O Si O Si O Si Si Si O O Si O Si Si O O O O O O O O O Si Si Si Si O O O O Si Si Si Si O O O O O O Si O Si Si Si O Si Si O O O Si O O O O O O O Hf O O Hf O O O Hf Hf O Hf O Hf Hf Hf Hf O Hf O O Hf O O O Hf Hf Hf O O O O O O O O O O O O Hf Hf O Hf Hf O O O Hf O O Hf O O O O O Hf O O O O O O Hf O O Hf O O O O Hf O O O O Al Dy Al O Dy O", "tags": "0000001010011001100101110011100000010111111100110101001010111010101111111112112222111122112121221122222111122212112212111111212121221221221122221111111111", "positions_angstrom": [[5.554, 1.892, 6.47], [6.562, 4.452, 5.961], [10.26, 9.547, 7.907], [0.335, 1.472, 9.026], [4.855, 10.169, 7.834], [3.696, 0.195, 5.493], [8.415, 1.735, 11.962], [0.95, 10.071, 5.58], [6.382, 9.276, 15.241], [6.982, 8.707, 7.935], [5.445, 3.518, 6.764], [4.637, 4.702, 18.001], [3.897, 0.551, 11.716], [2.313, 3.588, 6.397], [0.058, 5.784, 8.173], [3.435, 7.24, 9.723], [1.73, 4.6, 12.898], [0.138, 5.9, 6.558], [1.889, 1.726, 8.63], [4.158, 6.901, 12.848], [4.656, 7.613, 8.739], [2.532, 6.009, 9.16], [8.945, 6.932, 13.996], [7.843, 3.33, 9.726], [2.177, 0.62, 5.954], [10.296, 10.442, 9.236], [7.883, 6.497, 12.769], [8.929, 8.574, 14.082], [6.289, 1.365, 10.572], [8.821, 9.131, 5.876], [3.919, 3.954, 6.306], [5.776, 3.847, 8.354], [0.394, 7.495, 6.208], [2.238, 0.575, 7.562], [6.264, 9.827, 5.694], [5.493, 0.17, 11.322], [7.304, 8.705, 6.322], [3.138, 1.997, 11.333], [0.944, 5.777, 9.54], [8.361, 6.599, 15.474], [8.711, 0.562, 9.629], [6.614, 5.508, 10.558], [2.48, 8.555, 9.77], [0.834, 3.755, 11.88], [7.601, 5.665, 6.404], [6.919, 4.729, 9.158], [5.375, 9.648, 14.073], [1.827, 8.592, 12.306], [7.612, 5.646, 8.026], [3.836, 6.885, 11.261], [9.173, 5.46, 5.957], [4.097, 0.03, 14.502], [2.057, 3.175, 7.945], [10.387, 9.056, 6.364], [0.272, 9.684, 10.545], [5.102, 0.3, 6.35], [6.808, 5.445, 12.208], [5.566, 8.991, 8.7], [0.737, 4.421, 10.392], [1.253, 8.428, 10.842], [7.87, 1.787, 10.356], [7.103, 7.134, 5.867], [5.316, 5.69, 12.92], [1.957, 2.213, 5.531], [8.492, 3.028, 12.993], [1.336, 4.87, 6.048], [5.596, 9.423, 10.272], [4.645, 8.325, 13.362], [3.971, 3.116, 12.132], [0.5, 7.03, 10.496], [3.057, 1.785, 9.736], [6.168, 10.312, 12.766], [3.635, 4.161, 13.814], [8.347, 1.691, 18.643], [4.928, 3.563, 15.102], [1.383, 7.275, 20.974], [0.825, 0.639, 13.755], [7.217, 3.965, 12.695], [8.383, 5.909, 22.45], [10.133, 4.61, 22.079], [4.886, 2.026, 20.977], [4.886, 5.906, 22.446], [8.051, 8.492, 16.236], [4.926, 1.838, 18.854], [1.311, 3.129, 17.048], [2.322, 9.971, 13.659], [6.631, 9.858, 22.076], [6.636, 4.613, 22.077], [3.405, 7.43, 17.006], [5.136, 3.028, 16.959], [6.632, 8.386, 20.684], [3.139, 6.228, 13.943], [1.382, 2.024, 20.978], [9.796, 4.208, 17.178], [1.382, 8.715, 22.499], [8.381, 0.657, 22.454], [1.482, 8.182, 16.783], [6.589, 0.467, 18.377], [10.131, 9.86, 22.077], [3.134, 3.136, 20.693], [10.133, 3.136, 20.691], [8.38, 8.716, 22.496], [4.887, 3.466, 22.503], [1.399, 7.136, 18.837], [8.411, 6.487, 18.748], [6.368, 7.342, 17.01], [1.562, 4.622, 18.366], [4.88, 0.657, 22.449], [10.133, 8.386, 20.687], [3.133, 8.387, 20.687], [7.038, 4.09, 17.317], [8.383, 7.274, 20.972], [3.086, 5.916, 18.42], [8.902, 10.397, 16.076], [4.882, 7.274, 20.972], [3.134, 4.61, 22.079], [1.697, 9.911, 17.833], [1.384, 5.905, 22.447], [10.378, 1.806, 16.704], [6.588, 5.804, 18.292], [9.871, 3.708, 12.541], [10.38, 6.275, 13.758], [10.264, 5.998, 18.03], [2.068, 4.073, 15.286], [8.384, 3.467, 22.504], [3.189, 2.145, 16.917], [10.13, 5.857, 20.491], [1.681, 8.805, 15.011], [8.383, 2.023, 20.979], [4.787, 9.858, 17.993], [1.382, 3.464, 22.507], [3.126, 0.608, 20.492], [9.984, 8.155, 17.28], [3.133, 5.859, 20.493], [10.129, 0.608, 20.494], [3.103, 0.731, 18.373], [4.883, 8.714, 22.5], [6.63, 0.608, 20.493], [8.493, 2.658, 16.714], [4.894, 7.07, 18.96], [1.38, 0.656, 22.451], [6.635, 5.858, 20.489], [6.636, 3.137, 20.69], [3.132, 9.861, 22.077], [8.526, 2.466, 14.518], [7.765, 9.443, 18.153], [1.567, 2.287, 11.708], [0.992, 6.248, 16.264], [4.912, 8.179, 17.533], [9.289, 0.222, 14.02], [1.293, 5.621, 14.539], [1.472, 1.883, 18.85], [9.967, 0.033, 18.103], [6.586, 1.617, 16.704]]}, "structure_after_r2SCAN": {"cell_angstrom": [10.5, 10.5, 28.0], "elements": "O O O O O O O O O O Si O O Si O Si O Si Si Si O O Si O Si Si O O O O O O O O O Si Si Si Si O O O O Si Si Si Si O O O O O O Si O Si Si Si O Si Si O O O Si O O O O O O O Hf O O Hf O O O Hf Hf O Hf O Hf Hf Hf Hf O Hf O O Hf O O O Hf Hf Hf O O O O O O O O O O O O Hf Hf O Hf Hf O O O Hf O O Hf O O O O O Hf O O O O O O Hf O O Hf O O O O Hf O O O O Al Dy Al O Dy O", "tags": "0000001010011001100101110011100000010111111100110101001010111010101111111112112222111122112121221122222111122212112212111111212121221221221122221111111111", "positions_angstrom": [[5.554, 1.892, 6.47], [6.562, 4.452, 5.961], [10.26, 9.547, 7.907], [0.335, 1.472, 9.026], [4.855, 10.169, 7.834], [3.696, 0.195, 5.493], [8.557, 1.776, 11.796], [0.95, 10.071, 5.58], [6.55, 9.203, 15.139], [6.982, 8.707, 7.935], [5.445, 3.518, 6.764], [4.925, 4.602, 17.654], [3.994, 0.56, 11.681], [2.313, 3.588, 6.397], [0.058, 5.784, 8.173], [3.426, 7.224, 9.679], [1.955, 4.672, 12.623], [0.138, 5.9, 6.558], [1.889, 1.726, 8.63], [4.304, 6.951, 12.748], [4.656, 7.613, 8.739], [2.545, 5.967, 9.146], [9.211, 6.926, 13.759], [7.875, 3.353, 9.656], [2.177, 0.62, 5.954], [10.296, 10.442, 9.236], [8.076, 6.524, 12.595], [9.127, 8.559, 13.882], [6.342, 1.391, 10.501], [8.821, 9.131, 5.876], [3.919, 3.954, 6.306], [5.776, 3.847, 8.354], [0.394, 7.495, 6.208], [2.238, 0.575, 7.562], [6.264, 9.827, 5.694], [5.596, 0.188, 11.279], [7.304, 8.705, 6.322], [3.264, 2.004, 11.222], [0.956, 5.765, 9.517], [8.738, 6.511, 15.252], [8.706, 0.551, 9.532], [6.653, 5.538, 10.522], [2.449, 8.523, 9.656], [0.97, 3.76, 11.769], [7.601, 5.665, 6.404], [6.919, 4.729, 9.158], [5.558, 9.665, 13.997], [1.965, 8.645, 12.176], [7.612, 5.646, 8.026], [3.905, 6.892, 11.191], [9.173, 5.46, 5.957], [4.295, 0.044, 14.457], [2.057, 3.175, 7.945], [10.387, 9.056, 6.364], [0.251, 9.666, 10.541], [5.102, 0.3, 6.35], [6.963, 5.48, 12.135], [5.566, 8.991, 8.7], [0.713, 4.373, 10.288], [1.271, 8.425, 10.783], [7.915, 1.805, 10.252], [7.103, 7.134, 5.867], [5.485, 5.757, 12.845], [1.957, 2.213, 5.531], [8.644, 3.024, 12.861], [1.336, 4.87, 6.048], [5.657, 9.421, 10.263], [4.785, 8.392, 13.217], [4.15, 3.136, 11.918], [0.524, 7.013, 10.482], [3.136, 1.717, 9.649], [6.325, 10.36, 12.695], [3.856, 4.19, 13.601], [8.617, 1.579, 18.332], [5.189, 3.517, 14.784], [1.675, 7.168, 20.596], [1.072, 0.694, 13.61], [7.392, 4.001, 12.605], [8.675, 5.802, 22.072], [10.425, 4.503, 21.701], [5.178, 1.919, 20.599], [5.178, 5.8, 22.068], [8.348, 8.396, 16.028], [5.218, 1.734, 18.487], [1.577, 3.017, 16.724], [2.56, 10.035, 13.479], [6.923, 9.752, 21.698], [6.928, 4.506, 21.699], [3.695, 7.33, 16.625], [5.416, 2.924, 16.623], [6.924, 8.279, 20.306], [3.299, 6.264, 13.823], [1.674, 1.917, 20.6], [10.088, 4.091, 16.866], [1.674, 8.608, 22.121], [8.673, 0.55, 22.076], [1.771, 8.111, 16.504], [6.859, 0.337, 18.019], [10.423, 9.754, 21.699], [3.426, 3.029, 20.315], [10.426, 3.029, 20.313], [8.672, 8.609, 22.118], [5.179, 3.359, 22.125], [1.697, 7.035, 18.474], [8.689, 6.397, 18.363], [6.655, 7.199, 16.653], [1.855, 4.536, 18.002], [5.172, 0.55, 22.071], [10.425, 8.279, 20.309], [3.425, 8.28, 20.309], [7.313, 3.979, 16.989], [8.675, 7.167, 20.594], [3.386, 5.819, 18.052], [9.075, 10.364, 15.843], [5.174, 7.168, 20.594], [3.426, 4.503, 21.701], [1.989, 9.819, 17.545], [1.676, 5.798, 22.069], [10.65, 1.687, 16.381], [6.862, 5.689, 17.946], [10.065, 3.692, 12.546], [10.647, 6.342, 13.416], [10.542, 5.888, 17.68], [2.299, 4.029, 14.984], [8.676, 3.36, 22.126], [3.467, 2.061, 16.57], [10.422, 5.75, 20.113], [1.878, 8.828, 14.767], [8.675, 1.917, 20.601], [5.061, 9.745, 17.66], [1.675, 3.357, 22.128], [3.418, 0.501, 20.114], [10.274, 8.154, 16.989], [3.425, 5.752, 20.115], [10.421, 0.501, 20.116], [3.403, 0.633, 18.01], [5.175, 8.608, 22.122], [6.922, 0.502, 20.115], [8.764, 2.537, 16.459], [5.177, 6.985, 18.579], [1.672, 0.549, 22.073], [6.927, 5.752, 20.111], [6.928, 3.03, 20.312], [3.424, 9.755, 21.699], [8.679, 2.369, 14.331], [8.048, 9.305, 17.913], [1.702, 2.3, 11.603], [1.206, 6.199, 15.938], [5.212, 8.082, 17.129], [9.537, 0.204, 13.822], [1.515, 5.634, 14.239], [1.758, 1.785, 18.487], [10.272, -0.062, 17.809], [6.849, 1.515, 16.375]]}, "notes_on_the_results": {"known_limit": "Where our DFT code holds a lanthanide's 4f shell in the core, it uses pslibrary's PAW files with an added f projector. That projector was set by agreement with VASP, so a repeat in VASP isn't wholly independent. "}, "run_times": ["melt and quench of 2 cells with the learned potential PET-MAD, 64 runs (154 atoms): 1,965 to 4,939 s each on 4 vCPUs (AMD EPYC, Intel Xeon).", "r²SCAN relaxation in our DFT code, 126 runs (154 atoms): 100 to 594 s each on 16 vCPUs (AMD EPYC, Intel Xeon).", "HSE06 single point in our DFT code, 4 runs (154 atoms): 413 to 609 s each on 16 vCPUs (AMD EPYC)."]}